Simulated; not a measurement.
{"formula": "Sr3ZnAl4", "space_group": "Pmmn", "property": "relaxed structure and formation energy", "method": {"name": "r²SCAN", "program": "dft", "known_error": "On alloys and other crystals with few anions or none in our tests, it missed measured formation enthalpies by 0.05 eV per atom and volumes by 1.5% on average. Its competing phases and elements may have used one too. Put on one zero, their energies agreed within 0.13 meV per atom in nine of ten, but about one magnetic run in fifty ended in another state."}, "notes": ["A learned potential took the relaxation's first steps, and DFT finished it. No distortion of lower symmetry was looked for, except any that an order of spins or orbitals brings, so the crystal may be unstable against one.", "The hull is built from a list of measured and predicted phases of these elements, in the same method. Most of those were relaxed by a learned potential and then loosely by DFT, which in a few left the potential's cell as it was.", "The states at the Fermi level are averaged over about 0.1 eV.", "A label such as Sr1 counts that element's sites, in the structure's order.", "The formation energy is relative to fcc Sr (ferromagnetic in r²SCAN, unlike the real metal; the moments lower that metal by about 8 meV per Sr atom), hcp Zn and fcc Al.", "Our list of phases has no other structure of this formula, so none was compared."], "values": {"formation_energy_eV_per_atom": -0.28, "energy_above_hull_meV_per_atom": 14, "cohesive_energy_eV_per_atom": 2.93, "band_gap_eV": 0.0, "states_at_fermi_level_per_eV_per_atom": 0.24, "unenhanced_sommerfeld_coefficient_mJ_per_K2_per_mol_of_atoms": 0.56, "density_g_per_cm3": 3.23, "volume_Å3_per_atom": 28.05, "magnetic_order": "none", "dimensions_of_bonding": 3, "is_polar": false, "nearest_neighbours_Å": {"Zn–Al": 2.62, "Sr–Zn": 3.09}, "neighbours": {"Sr1": "2 Zn at 3.09 Å, 8 Al (2 at 3.37, 2 at 3.44 and 4 at 3.54 Å) and 2 Sr at 3.79 Å", "Sr2": "1 Zn at 3.09 Å, 8 Al at 3.45 to 3.62 Å and 3 Sr (1 at 3.79 and 2 at 3.80 Å)", "Zn": "4 Al (2 at 2.62 and 2 at 2.65 Å) and 4 Sr at 3.09 Å", "Al1": "1 Zn at 2.65 Å, 3 Al (2 at 2.70 and 1 at 2.76 Å) and 6 Sr at 3.45 to 3.54 Å", "Al2": "1 Zn at 2.62 Å, 4 Al (2 at 2.70, 1 at 2.89 and 1 at 3.03 Å) and 6 Sr (1 at 3.37, 1 at 3.44 and 4 at 3.62 Å)"}, "lowest_mixture_of_other_formulas": [{"formula": "Sr4Al5", "space_group": "P6_3/mmc", "share_of_atoms": 0.688, "formation_energy_eV_per_atom": -0.282, "structure_is_by_analogy": true}, {"formula": "SrZn2Al2", "space_group": "I4/mmm", "share_of_atoms": 0.278, "formation_energy_eV_per_atom": -0.329, "structure_is_by_analogy": true}, {"formula": "Sr2Zn2Al", "space_group": "Immm", "share_of_atoms": 0.035, "formation_energy_eV_per_atom": -0.257, "structure_is_from": "Alexandria"}], "energy_above_that_mixture_meV_per_atom": 14}, "structure": {"origin_choice": 2, "cell": {"a": 5.919, "b": 12.302, "c": 6.164}, "sites": [["Sr", "2a", 0.25, 0.25, 0.033], ["Sr", "4e", 0.25, 0.5067, 0.6931], ["Zn", "2b", 0.25, 0.75, 0.8204], ["Al", "4e", 0.25, 0.6377, 0.1878], ["Al", "4f", 0.0057, 0.25, 0.5269]], "relaxed_in": "r²SCAN", "before_relaxation": {"source": "a calculated one from the Alexandria database", "space_group": "Pmmn", "origin_choice": 2, "cell": {"a": 5.903, "b": 12.331, "c": 6.208}, "sites": [["Sr", "2a", 0.25, 0.25, 0.0358], ["Sr", "4e", 0.25, 0.5062, 0.6945], ["Zn", "2b", 0.25, 0.75, 0.8197], ["Al", "4e", 0.25, 0.6358, 0.1861], ["Al", "4f", 0.0074, 0.25, 0.5299]]}}, "notes_on_the_results": {"notes": ["The relaxed crystal is itself among the listed phases, one from Alexandria.", "No moments survive from a start with parallel spins.", "Its electrons could fill whole bands, but these overlap the next by at least 0.96 eV."]}, "run_times": {"relaxation_and_ground_state": ["The learned potential PET-MAD, first guess at the structure, which DFT may not use (16 atoms): 10 s on 4 vCPUs (Intel Xeon).", "r²SCAN single point, 2 runs (16 atoms): 15 s (64 k-points, light settings) and 26 s (24 k-points, spin-polarised) on 4 vCPUs (AMD EPYC).", "r²SCAN single point, 2 runs (16 atoms): 11 s (64 k-points, spin-polarised, light settings) and 14 s (196 k-points) on 16 vCPUs (AMD EPYC).", "r²SCAN relaxation (16 atoms, 100 k-points, 5 steps): 17 s on 16 vCPUs (AMD EPYC).", "r²SCAN single point with band energies (16 atoms, 100 k-points, bands at 110 k-points): 15 s on 16 vCPUs (AMD EPYC).", "Together these used 19 vCPU-minutes."]}}